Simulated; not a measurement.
{"material": "amorphous Nb₅₁Ta₄₉ oxide", "family": "optical oxide films and glasses", "design": {"base": "Ta", "second": "Nb", "second_percent": 51, "third": null, "third_percent": 0, "fourth": null, "fourth_percent": 0}, "nominal_atomic_percent": {"Nb": 14.57, "O": 71.43, "Ta": 14.0}, "method": "The learned potential PET-MAD-S 1.6 cooled 6 melts of about 98 atoms (starting temperature 4000 to 4400 K) at 89 to 98 K/ps, with its pressure corrected to DFT's, to 45% of their starting temperature, and then to 300 K in a few ps. r²SCAN+rVV10 then relaxed each glass's atoms and volume at 0 K. Springs kept the hot anions from pairing. So fast a quench leaves more disorder than a real glass has, and the composition may really crystallise or unmix. VASP then calculated the cells in r²SCAN+rVV10 at one k-point, without spin. A learned potential proposes how the ions follow a strain or a field, and directions in which it slides are pinned. That can leave one cell's modulus a fifth too high. The moduli are Voigt's averages, an upper bound. Neighbours are counted within 1.32 times the cation's usual distance to its three nearest anions, and their means are over the cations. The mean bond length averages each kind of bond's median. The formation energy is from the elements' crystals and molecules, with no correction. The electrons' responses are plain r²SCAN's. The spectrum is of independent electrons on a finer mesh, with the empty bands raised by HSE06's shift. Tauc's line is fitted where α is 30,000 to 200,000 per cm, and no gap is given where it ends well below the cells' lowest transitions. The index is at 633 nm, from ε∞ in a finite field, with that spectrum's dispersion.", "check_against_measurements": {"summary": "Against measurements on dense films and bulk glasses of oxides and oxynitrides, this method's mean error, and its root-mean-square error in a change, were: density 1% low and 5% (45 cases); Young's modulus 18% low and 21% (29 cases); index 1% high and 3% (34 cases); dielectric constant κ 3% low and 37% (76 cases); Tauc gap 13% low and 23% (31 cases, and 1 with no value). Over amorphous materials of all sorts, they were 1% high and 2% for 50 bond lengths, and 1% high and 13% for 53 coordination numbers. No formation energy or thermal conductivity was compared.", "properties": {"density": {"bar": "met", "least_change_taken_as_resolved": "12%"}, "Young's modulus": {"bar": "missed, with an error in a change of 21% (23% among films), against a bar of 11% and 64% for predicting no change", "least_change_taken_as_resolved": "26%"}, "refractive index": {"bar": "missed, with an error in a change of 4.1% among films, against a bar of 3.5% and 19% for predicting no change", "least_change_taken_as_resolved": "7%"}, "dielectric constant κ": {"bar": "missed, with an error in a change of 37% (45% among films), against a bar of 15% and 90% for predicting no change", "least_change_taken_as_resolved": "57%"}, "Tauc gap": {"bar": "missed, with an error in a change of 23%, against a bar of 9% and 39% for predicting no change", "least_change_taken_as_resolved": "26%"}, "mean bond length": {"bar": "missed, with an error in a change of 2.7% among films, against a bar of 2% and 22% for predicting no change", "least_change_taken_as_resolved": "4%"}, "mean coordination number": {"bar": "missed, with an error in a change of 13% (15% among films), against a bar of 10% and 69% for predicting no change", "least_change_taken_as_resolved": "17%"}}}, "density_g_per_cm3": {"mean": 5.735, "standard_error": 0.129, "cells": 6}, "youngs_modulus_gpa": {"mean": 81.56, "standard_error": 6.277, "cells": 6}, "refractive_index": {"mean": 2.153, "standard_error": 0.025, "cells": 4}, "static_dielectric_constant": {"mean": 22.28, "standard_error": 1.053, "cells": 4}, "tauc_gap_ev": {"mean": 4.235, "standard_error": 0.066, "cells": 4}, "mean_coordination": {"mean": 5.649, "standard_error": 0.075, "cells": 6}, "mean_bond_length_angstrom": {"mean": 1.959, "standard_error": 0.006, "cells": 6}, "formation_energy_ev_per_atom": {"mean": -2.922, "standard_error": 0.008, "cells": 6}, "neighbours": {"Nb": {"O": {"number": 5.721, "median_distance_angstrom": 1.963}}, "O": {"Nb": {"number": 1.171, "median_distance_angstrom": 1.963}, "Ta": {"number": 1.088, "median_distance_angstrom": 1.954}}, "Ta": {"O": {"number": 5.573, "median_distance_angstrom": 1.954}}}, "spectrum": {"note": "Near and below the gap it includes the defect states that so fast a quench leaves.", "photon_energy_ev": [3.2, 3.7, 4.2, 4.7, 5.2, 5.7, 6.2, 6.7, 7.2], "epsilon_2": [0.0, 0.0, 0.013, 0.737, 2.624, 4.923, 5.809, 5.703, 5.392]}, "notes_on_the_results": {"remarks": ["HSE06's highest filled and lowest empty levels at Γ, which may be a defect's, lie 4.21, 4.32, 4.33, 4.36 eV apart in the cells. It puts the six levels on each side of the gap 1.06 eV further apart, on average, than r²SCAN does.", "Tauc's line is fitted to the cells' mean r²SCAN spectrum of independent electrons, raised by that much, where α is 30,000 to 200,000 cm⁻¹. α first reaches 10,000 cm⁻¹ at 4.40 eV and 100,000 cm⁻¹ at 4.85 eV.", "The cells' own indices are 2.189, 2.187, 2.081, 2.154, and those cells' mean density is 5.852 g/cm³."]}, "run_times": ["melt and quench on the learned potential PET-MAD-S 1.6, 4 runs (98 atoms): 4,068 to 7,165 s each on 4 vCPUs (AMD EPYC, Intel Xeon).", "r²SCAN+rVV10 relaxation in VASP, 6 runs (98 atoms): 342 to 1,038 s each on 16 vCPUs (AMD EPYC, Intel Xeon).", "r²SCAN response to a field in VASP, 4 runs (98 atoms): 2,227 to 3,409 s each on 16 vCPUs (AMD EPYC, Intel Xeon).", "r²SCAN+rVV10 force constants in VASP, 4 runs (98 atoms): 567 to 1,196 s each on 16 vCPUs (AMD EPYC, Intel Xeon).", "r²SCAN+rVV10 elastic constants in VASP, 6 runs (98 atoms): 1,061 to 1,947 s each on 16 vCPUs (AMD EPYC, Intel Xeon).", "HSE06 levels in VASP, 4 runs (98 atoms): 211 to 349 s each on 16 vCPUs (AMD EPYC).", "r²SCAN optical spectrum in VASP, 4 runs (98 atoms): 539 to 1,105 s each on 16 vCPUs (AMD EPYC, Intel Xeon).", "r²SCAN response to a field in VASP (again, by damped steps, as the Born charges had missed their sum rule), 2 runs (98 atoms): 4,603 to 6,136 s each on 16 vCPUs (AMD EPYC, Intel Xeon).", "melt and quench on the learned potential PET-MAD-S 1.6 (with VASP's single points, to correct its pressure), 2 runs (98 atoms): 8,163 to 8,286 s each on 4 vCPUs (AMD EPYC)."]}